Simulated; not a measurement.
{"formula": "HfTe5", "space_group": "Cm", "property": "point defect", "of": {"defect": "Te vacancy", "site": ["Te", "2a", 0.5145, 0, 0.259]}, "method": {"name": "r²SCAN+rVV10 supercell at one k-point, searched from several starting structures in PBEsol, corrected for its size, and set against HSE06's band edges", "program": "VASP 6.6.1, with our DFT code for the band edges and the permittivity, and pydefect 0.10.1 for the correction", "known_error": "Seven anion vacancies' levels were 0.6 eV from measured ones on average; formation energies were 0.5 eV off for Schottky and Frenkel pairs, nearly all in halides, and a like calculation of neutral oxygen vacancies was 0.8 eV off."}, "notes": ["Only the nearest neighbours are listed, so longer bonds may be left out.", "The remaining notes are on the crystal's structure and ground state.", "With spin–orbit coupling a gap in r²SCAN+rVV10 is usually too narrow, so it needn't be nearer the real one than the gap without."], "caution": "Some of these results are doubtful; see the notes after them.", "structure": {"cell": {"a": 13.874, "b": 3.976, "c": 8.917, "beta": 127.69}, "sites": [["Hf", "2a", 0, 0, 0], ["Te", "2a", 0.0571, 0, 0.7318], ["Te", "2a", 0.3647, 0, 0.6854], ["Te", "2a", 0.5145, 0, 0.259], ["Te", "2a", 0.695, 0, 0.1925], ["Te", "2a", 0.7539, 0, 0.9136]], "relaxed_in": "r²SCAN+rVV10", "starting_structure": "a calculated one from the Alexandria database"}, "values": {"stable_charges": null, "transition_levels": null, "formation_energy_with_fermi_level_at_valence_band_top_eV": null, "formation_energy_with_fermi_level_in_mid_gap_eV": null}, "ground_state": {"method": "r²SCAN+rVV10", "program": "our DFT code", "energy_above_hull_meV_per_atom": 40, "magnetic_order": "none"}, "notes_on_the_results": {"notes": ["Charges from +2 to −2 were calculated, in a supercell of 48 atoms whose images lie 11.9 Å apart. There, at one mean-value k-point, away from Γ, VASP relaxed 13 defect structures with PBEsol, and then, with r²SCAN+rVV10, the best at each charge that the defect held. A relaxation stops, often at its first step in the second functional, once it is predicted to gain under 4 meV more in the first or 8 meV in the second, and that gain is counted. One that runs out of steps may have up to 50 meV left. The size correction (after Kumagai and Oba) uses a static permittivity of 9 to 193 by axis. Of two sites it is on the one that is lowest at a charge of 0, by 0.01 eV in PBEsol. Its other charges were started only there, and on another site its levels may differ. Of the five sites that Te has, only three were calculated.", "The band edges are HSE06's, by our DFT code, 0.5 eV apart. Aligned by the mean electrostatic potential, HSE06's valence-band top lies 0.08 eV below r²SCAN+rVV10's, and its conduction-band bottom 0.09 eV above r²SCAN+rVV10's, whose gap is 0.37 eV with the supercell's settings. These values leave out spin–orbit coupling, which narrows the ground state's gap by 0.23 eV. Unless it is said below, a deep level stays put while those edges move, so its depth changes by that edge's shift.", "The defect's levels aren't settled, since at a charge of +2 and −2 the whole cell rearranged. Started from the same rearrangement, the perfect supercell gains nothing that matters in PBEsol, so the rearrangement is the defect's own, and reaches too far for this cell.", "The study goes on without counting those runs of the defect, so none of the numbers below is settled. That leaves no calculated state at a charge of +2 and −2, though one there may be stable. It may lie far lower, so any formation energy below may be far too high, and any charge beyond those that were calculated is a guess. The states that are counted give no level in the gap.", "At a charge of 0, one Te atom nearby moves 2.2 Å, to lie between two empty sites, and then has 2 Hf at 2.82 Å.", "Formation energy, not settled: 0.35 eV with the Fermi level in mid-gap (0.35 eV at the valence-band top and 0.35 eV at the conduction-band bottom), under the conditions of growth that favour the defect most, with a chemical potential, counted from the element at 0 K, of 0.00 eV for Te, in equilibrium with elemental Te. These energies put the crystal 27 meV per atom above its competing phases of other formulas, which is within the functional's error, so it is taken as level with them, which narrows the chemical potentials' range or fixes them.", "At a charge of +2, 0 and −2 at least one starting structure didn't settle, or rearranged the whole cell, and is left out. It didn't settle on every site, so a lower one may have been missed.", "These further numbers aren't settled. States at a charge of +2 and −2 aren't counted, since the whole cell rearranged. If they are counted, then by r²SCAN+rVV10's own states, at +2, 0, −1 and −2, (0/−2) lies 0.25 eV below the conduction-band bottom, and the uncounted state at a charge of +2 misses being stable by 0.89 eV.", "The remaining notes are on the crystal's structure and ground state.", "The crystal lies 40 meV per atom above another structure of this formula, a measured one (COD 1527386) in space group Cmcm.", "In r²SCAN+rVV10, a gap as narrow as this crystal's is often half the real one, or less."]}, "run_times": {"this_property": ["Our DFT code, r²SCAN single point, 2 runs (6 atoms): 10 s (60 k-points) and 23 s (225 k-points) on 4 vCPUs (AMD EPYC).", "Our DFT code, r²SCAN single point with band energies (6 atoms, 135 k-points, bands at 184 k-points): 17 s on 16 vCPUs (AMD EPYC).", "Our DFT code, r²SCAN single point with band energies, 3 runs (6 atoms, 135 k-points): from 13 s (bands at 6 k-points) to 20 s (bands at 41 k-points) on 4 vCPUs (AMD EPYC), summing to 48 s.", "Our DFT code, HSE06 single point with band energies (6 atoms, 81 k-points, bands at 7 k-points): 2.7 min on 16 vCPUs (Intel Xeon).", "Our DFT code, r²SCAN single point with band energies (6 atoms, 108 k-points, bands at 4 k-points): 23 s on 4 vCPUs (Intel Xeon).", "Our DFT code, r²SCAN DFPT Γ-point phonons, permittivity and Born charges with their ground state (6 atoms, 225 k-points, 450-point k-mesh for the density and further k-points of its own for the field's response): 6.5 min on 16 vCPUs (Intel Xeon).", "Our DFT code, r²SCAN DFPT Γ-point phonons with their ground state (6 atoms, 800 k-points): 2.4 min on 16 vCPUs (Intel Xeon).", "pydefect, finite-size charge corrections, 12 runs: 2 to 3 s each on 4 vCPUs (AMD EPYC), summing to 33 s.", "Its runs, timed or not, include those on the perfect crystal, and any on an element, but not those behind its hull of competing phases."]}}